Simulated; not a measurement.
{"formula": "Zr2Au3Al4", "space_group": "Cmce", "property": "Bader charges", "method": {"name": "r²SCAN, with Bader's analysis of the density", "program": "our DFT code", "known_error": "In our tests on over 100 crystals, our DFT code's and VASP's mean charges of an element differed by 0.01 e in the median, and by about 0.3 e at most, in perchlorates, where our DFT code's match a calculation with all the electrons."}, "notes": ["Sites are numbered by element in the order of the structure's list, and are given only where an element's atoms differ by 0.05 e or more.", "A Bader charge is not an oxidation state: in a salt it's usually smaller, and in an alloy it also counts how the atoms share the space.", "Our own script averages the atoms' charges, and gives any maximum of the density on a bond between two like atoms of a non-metal or metalloid to those atoms.", "Electrons between the atoms, as in an electride, count as an atom's unless the density has a maximum there.", "The values leave out spin–orbit coupling."], "structure": {"cell": {"a": 5.63, "b": 15.092, "c": 7.451}, "sites": [["Zr", "8f", 0, 0.0941, 0.3962], ["Au", "4a", 0, 0, 0], ["Au", "8e", 0.25, 0.2608, 0.25], ["Al", "8e", 0.25, 0.4325, 0.25], ["Al", "8f", 0, 0.1729, 0.0183]], "relaxed_in": "r²SCAN", "starting_structure": "a calculated one from the Alexandria database"}, "values": {"mean_charges_e": {"Zr": 1.33, "Au": -2.6, "Al": 1.29}, "charges_of_unlike_sites_e": {"Au1": -3.32, "Au2": -2.24, "Al1": 0.93, "Al2": 1.64}, "mean_basin_volumes_Å3": {"Zr": 16.5, "Au": 28.9, "Al": 9.6}}, "ground_state": {"method": "r²SCAN", "program": "our DFT code", "energy_above_hull_meV_per_atom": 5, "magnetic_order": "none"}, "run_times": {"this_property": ["Our DFT code, r²SCAN single point with Bader charges (18 atoms, 320 k-points): 24 s on 16 vCPUs (AMD EPYC)."]}}